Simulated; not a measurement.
{"formula": "Fr5AmO6", "space_group": "C2/m", "property": "relaxed structure and formation energy", "method": {"name": "r²SCAN", "program": "dft", "known_error": "On compounds of Pa to Cm in our tests, with or without rVV10, it missed over 50 measured formation enthalpies by 0.07 to 0.08 eV per atom and 147 volumes by 2.2% on average."}, "notes": ["DFT took every step of the relaxation. No distortion of lower symmetry was looked for, except any that an order of spins or orbitals brings, so the crystal may be unstable against one.", "The values with spin–orbit coupling rest on a further run, with no atom moved and the spins started along c. All the others leave it out. With Pa to Cm we haven't tested the coupling's effect on the formation energy against measurement, and it can differ much between functionals and between programs.", "The hull is built from a list of measured and predicted phases of these elements, in the same method. Most of those were relaxed by a learned potential and then loosely by DFT, which in a few left the potential's cell as it was.", "The density takes Am's mass number as 243.", "A label such as Fr1 counts that element's sites, in the structure's order.", "Our list of phases has no other structure of this formula, so none was compared.", "Nearly all the compounds of Am and Fr from which the hull is built are copies of like elements' compounds, so a missing competing phase is likelier than usual.", "A partly filled 5f shell has several states in r²SCAN, and a calculation can end in one that is up to 0.1 eV per atom above the lowest, with another gap and another ranking of the magnetic orders. In our tests against measurement, r²SCAN bound trivalent americium too weakly, by about 0.8 eV for each Am atom, and tetravalent by 0.4. So it can make americium divalent where it really isn't.", "The moments on americium are the spins alone, without the orbital moment. In trivalent americium, the usual kind, the orbital moment cancels the spin, so americium may really have no moment.", "Francium and americium have no stable isotopes, so this crystal is radioactive.", "r²SCAN can choose the wrong magnetic order, or give one to a crystal that really has none."], "caution": "Some of these results are doubtful; see the notes after them.", "structure": {"cell": {"a": 7.225, "b": 12.658, "c": 6.984, "beta": 109.22}, "sites": [["Fr", "2a", 0, 0, 0], ["Fr", "4g", 0, 0.3375, 0], ["Fr", "4h", 0, 0.1665, 0.5], ["Am", "2d", 0, 0.5, 0.5], ["O", "4i", 0.3317, 0, 0.6905], ["O", "8j", 0.1727, 0.3887, 0.6766]], "relaxed_in": "r²SCAN", "before_relaxation": {"source": "a guess, made by putting other elements into another crystal's structure, with its cell estimated from like compounds, by learned potentials and a fit to DFT's volumes", "left_out_as_compressed": true, "compared_with": "the relaxed cell, which is over 3% larger"}}, "values": {"formation_energy_eV_per_atom": -1.701, "energy_above_hull_meV_per_atom": 0, "band_gap_eV": 0.46, "gap_is_direct": false, "least_direct_gap_eV": 0.53, "density_g_per_cm3": 8.01, "volume_Å3_per_atom": 25.13, "magnetic_order": "ferromagnetic", "kind_of_order_is_decided_in_this_method": false, "net_moment_μB_per_formula_unit": 2.0, "formation_energy_with_spin_orbit_eV_per_atom": -1.794, "band_gap_with_spin_orbit_eV": 1.22, "dimensions_of_bonding": 3, "is_polar": false, "nearest_neighbours_Å": {"Am–O": 2.01, "Fr–O": 2.94}, "neighbours": {"Fr1": "6 O (4 at 3.03 and 2 at 3.72 Å)", "Fr2": "6 O (2 at 2.94, 2 at 2.99 and 2 at 3.92 Å) [4 more O at 4.52 to 4.53 Å]", "Fr3": "6 O (2 at 3.09, 2 at 3.14 and 2 at 3.16 Å)", "Am": "6 O (4 at 2.01 and 2 at 2.08 Å) [AmO₆ octahedron]", "O1": "1 Am at 2.08 Å and 5 Fr (2 at 2.94, 2 at 3.14 and 1 at 3.72 Å)", "O2": "1 Am at 2.01 Å and 5 Fr (4 at 2.99 to 3.16 and 1 at 3.92 Å)"}, "lowest_mixture_of_other_formulas": [{"formula": "Fr6AmO6", "space_group": "R-3", "share_of_atoms": 0.542, "formation_energy_eV_per_atom": -1.658, "structure_is_by_analogy": true}, {"formula": "Fr4AmO6", "space_group": "R-3c", "share_of_atoms": 0.458, "formation_energy_eV_per_atom": -1.702, "structure_is_by_analogy": true}], "energy_above_that_mixture_meV_per_atom": -23}, "notes_on_the_results": {"notes": ["The formation energy is relative to bcc Fr (a calculated form, as the solid has never been made), distorted double hcp Am (antiferromagnetic in r²SCAN, unlike the real metal) and O₂ molecules.", "The relaxed crystal is itself among the listed phases, one built by analogy with a form of Cs₅PuO₆.", "The magnetic order is undecided, since the lowest states are too close to rank with confidence.", "The gap depends on the order: in r²SCAN and on the same k-points, another state, with opposed spins and no net moment, has a gap that is 0.08 eV wider.", "The band gap is indirect, from a point near k = (0.22, 1, −0.29) to the zone-boundary point k = (0, 0, 0.5). Both edges of the gap belong to the majority spin. The least direct gap within one spin lies at the zone-boundary point k = (0, 1, 0). r²SCAN puts the filled 5f levels of americium too high and the empty ones too low, so the real gap may be much wider than r²SCAN's, as it was by 1.5 to 2 eV in our tests of three dioxides. Here k is in the reciprocal axes of the conventional cell.", "Spin–orbit coupling takes its largest spin moment from 2.49 to 0.22 μB."]}, "run_times": {"relaxation_and_ground_state": ["r²SCAN single point, 6 runs (12 atoms): from 28 s (36 k-points, light settings) to 2.1 min (48 k-points, spin-polarised, light settings) on 4 vCPUs (Intel Xeon), summing to 9.3 min.", "r²SCAN single point, 15 runs (spin-polarised): from 27 s (24 atoms, 20 k-points, light settings) to 2.0 min (24 atoms, 24 k-points, light settings) on 16 vCPUs, summing to 18 min.", "r²SCAN relaxation, 2 runs (12 atoms, 80 k-points, 7 steps): 67 s and 4.5 min (spin-polarised) on 16 vCPUs (Intel Xeon).", "r²SCAN single point with band energies, 3 runs (12 atoms, 120 k-points, spin-polarised): from 68 s (bands at 10 k-points) to 1.7 min (bands at 147 k-points) on 16 vCPUs (Intel Xeon), summing to 4.1 min.", "r²SCAN single point with band energies (12 atoms, 36 k-points, bands at 17 k-points, spin-polarised): 2.0 min on 4 vCPUs (Intel Xeon).", "r²SCAN+SOC single point with band energies, 4 runs (12 atoms, 36 k-points): from 5.5 min (bands at 17 k-points) to 14 min (with a search for the band edges over many further k-points) on 16 vCPUs (Intel Xeon), summing to 33 min.", "Together these used 17 vCPU-hours."]}}